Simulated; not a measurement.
{"formula": "Sr2Zn4InSi3", "space_group": "P-4m2", "property": "Bader charges", "method": {"name": "r²SCAN, with Bader's analysis of the density", "program": "our DFT code", "known_error": "In our tests on over 100 crystals, our DFT code's and VASP's mean charges of an element differed by 0.01 e in the median, and by about 0.3 e at most, in perchlorates, where our DFT code's match a calculation with all the electrons."}, "notes": ["Sites are numbered by element in the order of the structure's list, and are given only where an element's atoms differ by 0.05 e or more.", "A Bader charge is not an oxidation state: in a salt it's usually smaller, and in an alloy it also counts how the atoms share the space.", "Our own script averages the atoms' charges, and gives any maximum of the density on a bond between two like atoms of a non-metal or metalloid to those atoms.", "Electrons between the atoms, as in an electride, count as an atom's unless the density has a maximum there."], "values": {"mean_charges_e": {"Sr": 1.37, "Zn": -0.05, "In": -0.1, "Si": -0.81}, "charges_of_unlike_sites_e": {"Zn1": 0.08, "Zn2": 0.08, "Zn3": -0.19, "Si1": -0.66, "Si2": -0.88}, "mean_basin_volumes_Å3": {"Sr": 18.6, "Zn": 17.1, "In": 23.6, "Si": 23.9}}, "structure": {"cell": {"a": 4.317, "c": 10.791}, "sites": [["Sr", "2g", 0, 0.5, 0.2377], ["Zn", "1a", 0, 0, 0], ["Zn", "1b", 0.5, 0.5, 0], ["Zn", "2g", 0, 0.5, 0.6467], ["In", "1c", 0.5, 0.5, 0.5], ["Si", "1d", 0, 0, 0.5], ["Si", "2g", 0, 0.5, 0.872]], "relaxed_in": "r²SCAN", "starting_structure": "a calculated one from the Alexandria database"}, "ground_state": {"method": "r²SCAN", "program": "our DFT code", "energy_above_hull_meV_per_atom": 36, "magnetic_order": "none"}, "run_times": {"this_property": ["Our DFT code, r²SCAN single point with Bader charges (10 atoms, 432 k-points): 29 s on 4 vCPUs (AMD EPYC)."]}}